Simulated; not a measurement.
{"formula": "Mn5Sb", "space_group": "Cmmm", "property": "electric field gradients and quadrupole couplings", "method": {"name": "r²SCAN", "program": "dft", "known_error": "In our tests on 74 crystals, none a known magnet or with a U, 83 quadrupole couplings lay typically 10% from the measured ones, but small ones can be far off, and in four salts with nearly degenerate d orbitals Fe's Mössbauer splittings were mostly 1.6 to 3 times too large."}, "notes": ["The gradients are for atoms at rest. Vzz is the tensor's principal value of largest size. A coupling is the size of eQVzz/h, for the isotope's tabulated quadrupole moment Q (Stone, IAEA, INDC(NDS)-0833, 2021). A site's number counts its element's sites in the structure's order.", "Spin–orbit coupling is left out, which can move the gradients at and beside Sb. In our tests it moved some heavy elements' by next to nothing, and Bi's in Bi₂Se₃ by over half.", "The remaining notes are on the crystal's structure and ground state.", "A non-collinear magnetic order, of which none was calculated, may be lower.", "r²SCAN can give a metal moments that are too large, or that the real one lacks, and can choose the wrong order.", "r²SCAN's large moments on Mn made several metals' volumes over 5% too large in our tests."], "caution": "Some of these results are doubtful; see the notes after them.", "values": {"sites": {"Mn1": {"Vzz_1e21_V_per_m2": -5.15, "asymmetry": 0.11, "isotope": "55Mn", "quadrupole_coupling_size_MHz": 41.1, "highest_NQR_line_MHz": 12.3}, "Mn2": {"Vzz_1e21_V_per_m2": 2.69, "asymmetry": 0.99, "isotope": "55Mn", "quadrupole_coupling_size_MHz": 21.5, "highest_NQR_line_MHz": 5.69}, "Mn3": {"Vzz_1e21_V_per_m2": -2.96, "asymmetry": 0.54, "isotope": "55Mn", "quadrupole_coupling_size_MHz": 23.6, "highest_NQR_line_MHz": 6.74}, "Sb": {"Vzz_1e21_V_per_m2": 3.93, "asymmetry": 0.34, "Vzz_axis": "along b", "isotope": "121Sb", "quadrupole_coupling_size_MHz": 51.6, "highest_NQR_line_MHz": 15.1}}}, "structure": {"cell": {"a": 4.039, "b": 11.588, "c": 4.033}, "sites": [["Mn", "2a", 0, 0, 0], ["Mn", "4i", 0, 0.3272, 0], ["Mn", "4j", 0, 0.1745, 0.5], ["Sb", "2c", 0.5, 0, 0.5]], "relaxed_in": "r²SCAN", "starting_structure": "a calculated one from the Alexandria database"}, "ground_state": {"method": "r²SCAN", "program": "dft", "energy_above_hull_meV_per_atom": 34, "magnetic_order": "ferrimagnetic", "kind_of_order_is_decided_in_this_method": false}, "notes_on_the_results": {"notes": ["By Löwdin's projections, Sb's p orbital along the axis of Vzz holds 1.37 electrons, and the two across it 1.39 each on average. These counts move charge from anions to cations, so they compare only between sites with like neighbours, and to about 0.03 electron. In our tests an imbalance of under 0.2 electron followed the gradient poorly.", "At Mn1, Mn2 and Mn3, a coarser mesh of k-points may change the gradient by up to a quarter, or by 0.04 × 10²¹ V/m² where it is small.", "The gradients are those of the magnetic state, whose order, uneven filling of the orbitals or slight distortion can give a site a gradient or an asymmetry that the structure's symmetry forbids. Where it makes a site's atoms differ, the largest is given. Vzz runs from +1.87 to +2.69 at Mn2 and from −2.96 to +2.09 at Mn3. An NQR line leaves out the hyperfine field of that order, which would split it.", "Where the asymmetry is near 1, Vzz's sign and axis say little.", "The remaining notes are on the crystal's structure and ground state.", "The magnetic order is undecided, since most of the net moment is that of Mn spins, alone or in chains or layers, on which the other spins' couplings largely cancel, and no order was obtained that differs only in that these alternate.", "In its magnetic order, a distortion shifts atoms by up to 0.05 Å, which is averaged out in the structure that is given."]}, "run_times": {"this_property": ["r²SCAN single point with electric field gradients, 2 runs (6 atoms, spin-polarised): 86 s (4,200 k-points) and 1.7 min (1,944 k-points) on 16 vCPUs.", "r²SCAN single point (6 atoms, 864 k-points, spin-polarised): 4.0 min on 4 vCPUs (Intel Xeon).", "Together these used 67 vCPU-minutes."]}}